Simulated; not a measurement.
{"formula": "Mg2CrI6", "space_group": "C2/m", "property": "refractive index and optical absorption", "method": {"name": "r²SCAN+U+rVV10 by independent particles, moved to HSE06's gap, without excitons, local fields, phonons or spin–orbit coupling", "program": "dft", "known_error": "We have no test on magnets, and in our tests on 54 other crystals with direct gaps over 1.2 eV, it missed the refractive index measured below the gap by 3% on average."}, "notes": ["The onsets share the error of HSE06's gap. In our tests on 44 magnetic insulators of 3d metals, HSE06 missed the measured gap, mostly an edge of absorption, by 0.7 eV on average, and was usually too wide.", "The remaining notes are on the crystal's structure and ground state.", "In our tests on five chlorides and bromides, the gap in r²SCAN with a U was up to 1.5 eV too narrow.", "r²SCAN+U+rVV10 can choose the wrong magnetic order, or give one to a crystal that really has none."], "caution": "Some of these results are doubtful; see the notes after them.", "values": {"refractive_index_at_long_wavelengths": 2.04, "electronic_permittivity": 4.17, "refractive_index_at_589_nm": 2.12, "refractive_index_at_589_nm_by_polarisation": {"at 19° from c": 2.05, "at 21° from a": 2.15, "along b": 2.17}, "birefringence_at_long_wavelengths": 0.09, "birefringence_at_589_nm": 0.118, "abbe_number": null, "onset_of_direct_absorption_at_1_per_μm_eV": 2.46, "onset_above_band_gap_eV": 0.11, "onset_of_direct_absorption_at_10_per_μm_eV": 4.12, "direct_absorption_at_589_nm_per_μm": 0, "efficiency_of_an_ideal_solar_cell_0.5_μm_thick_by_direct_absorption_percent": 8.5}, "structure": {"cell": {"a": 7.288, "b": 4.072, "c": 20.638, "beta": 92}, "sites": [["Mg", "4i", 0.3455, 0, 0.6676], ["Cr", "2a", 0, 0, 0], ["I", "4i", 0.0206, 0, 0.7488], ["I", "4i", 0.3298, 0, 0.4136], ["I", "4i", 0.3632, 0, 0.92]], "relaxed_in": "r²SCAN+U+rVV10 (U = 1 eV on Cr)", "starting_structure": "a calculated one, made by putting other elements into a structure from the Materials Project or the Crystallography Open Database and relaxing it with the learned potential PET-OMat"}, "ground_state": {"method": "r²SCAN+U+rVV10", "program": "dft", "energy_above_hull_meV_per_atom": 5, "magnetic_order": "antiferromagnetic"}, "notes_on_the_results": {"notes": ["Every transition is moved up by 1.30 eV, which makes the least direct gap 2.46 eV, as in HSE06. The band gap in HSE06 is 2.35 eV, and without phonons nothing is absorbed between the two.", "The transition across r²SCAN+U+rVV10's least direct gap is weak: its Kane energy 2|p|²/m is 0.12 eV, as a mean over polarisations. No transition at that point up to 3.0 eV higher has a mean Kane energy of 1 eV.", "Some polarisation reaches 1 per μm at 2.46 eV, but from 2.96 to 3.35 eV none does, and only at 4.09 eV do they all. The first polarisation lies perpendicular to the bc plane and the last at 34° from a, 38° apart. In between, the strongest absorption falls back to 0.00 per μm, at 3.16 eV.", "Up to 9 eV, the mean ε₂, smoothed by 0.1 eV, has peaks of 1.0 at 4.4 eV and 8.8 at 8.7 eV.", "The mean index rises by 0.0064 from 656 to 486 nm, for an Abbe number of 174.4, which doesn't count, since the crystal absorbs at or near those wavelengths.", "Sunlight (AM1.5G) offers 8.3 mA/cm² above the band gap of 2.35 eV, of which a film 500 nm thick on a mirror, with no reflection at its front, absorbs 4.5 by direct transitions. With only the radiative loss of a perfect absorber with that gap, a film's efficiency would be 8.5%. That is as uncertain as the absorption near the edge.", "The shift exceeds the gap that it corrects, so the strength of the absorption near the edge is uncertain. Where that absorption is strong, the index is uncertain too, even at long wavelengths. In a magnet one shift for all transitions is crude, and those within an ion's own shell, which colour many such crystals, are missing. Local fields would lower the index and the absorption most for light polarised perpendicular to its layers. In our tests on four layered semiconductors, that index less the one within the layers was 0.2 to 0.6 too high, so a large birefringence may be half the real one, and a small one many times too small or of the wrong sign. If p, d or f levels of I form a band edge, spin–orbit coupling mixes them, which can brighten a weak or forbidden transition, though not one that parity forbids, and can shrink the spread between polarisations.", "A weaker band lies below the main absorption, and the onset at 1 per μm may be either's."]}, "run_times": {"this_property": ["HSE06 single point with band energies (18 atoms, 15 k-points, bands at 11 k-points, spin-polarised): 65 s on 32 vCPUs (Intel Xeon).", "r²SCAN+U+rVV10 single point with independent-particle optics (18 atoms, 80 k-points, 20-point k-mesh for the optics, 251 bands, k·p interpolation between the k-points, spin-polarised): 2.1 min on 16 vCPUs (Intel Xeon).", "r²SCAN+U+rVV10 single point with independent-particle optics (18 atoms, 80 k-points, 1 k-point for the optics, 40 empty bands, spin-polarised): 97 s on 16 vCPUs (Intel Xeon).", "Together these used 94 vCPU-minutes."]}}